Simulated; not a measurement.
{"title": "A matched pair for the selective deposition of Mo: MoCl₅, with SiMe₃(NMe₂) as the inhibitor, on Mo(110) and on aminated cristobalite", "precursor": "MoCl₅ [molybdenum pentachloride]", "inhibitor": "SiMe₃(NMe₂) [(dimethylamino)trimethylsilane]", "co-reactant": "H₂ [hydrogen]", "series": ["Selective deposition: MoCl₅ [molybdenum pentachloride], after SiMe₃(NMe₂) [(dimethylamino)trimethylsilane], on two surfaces. The first is bare Mo(110), and the second is each member in turn"], "method": "Plane-wave PAW DFT, on periodic slabs. Learned potentials quenched any glass and proposed the poses and paths, and r²SCAN+rVV10 refined the lowest, so it gives the structures, bond lengths and charges. The other functionals' energies are single points on those structures, with hybrids only where the slab has a gap. A lower pose or path may exist, and only a few sorts of first reaction were searched. On a layer those were up to three sorts at what is left of the surface, and one attack on the inhibitor.", "known_errors": "Such calculations failed our test of whether they predict a measured selectivity. A kinetic rule, which we fixed beforehand, turned their energies into a call of growth on one surface, on the other, or with no selectivity. It was right for 22 of 50 published cases (44%), where always saying “no selectivity” is right for 25. Of the 25 selective cases it got 6 and had 3 backwards, and it called 9 of the other 25 selective. Where all the functionals agreed it was right for 19 of 38. On 24 further cases it got 11, as does that same guess. This tests the slabs, the energies and that rule together, and says nothing of any one energy's accuracy. The simpler comparisons of rates that are given here weren't tested themselves, and neither they nor the methods' agreement should be read as a forecast of whether or where a film grows. Each surface is one small, ideal patch, which is taken to stay as it is. A rate is that of the most reactive site that was found, however scarce, so a face with few such sites can seem as reactive as one with many. Steps, grain boundaries, dirt, later reactions, the precursor's decomposition in the gas and the growth of nuclei are left out, so a ratio of first steps' rates isn't a film's selectivity. This method's transition states missed our check against measurements: r²SCAN+rVV10 put 18 of 19, mostly of small molecules on silicon and metals, lower against the gas than experiments do, and was off by 0.38 eV on average (76% of their mean size, or 3.7 decades in a rate at 250 °C), and rev-vdW-DF2 by 0.30 eV (59%). A second check judged r²SCAN+rVV10's mean errors by pass marks that we fixed beforehand. Its measurements are mostly of small molecules, and its desorptions mostly of weakly bound ones, near 200 K. The 55 free-energy barriers to desorption from metals were 22% off, mostly too high, which passes, but is no better than guessing one value for all (rev-vdW-DF2 was 30% off, mostly too low, and misses). Without Au and Ag r²SCAN+rVV10's error is 32%, which would miss. The 31 on bare oxides and graphite were 18% off, which passes (rev-vdW-DF2 was 29% off, and misses). The 20 prefactors of desorption were 1.5 decades off, mostly too high, which only just passes, but is no better than guessing one value for all. The 16 free-energy barriers to a first reaction on metals were 26% off, mostly too low, which misses (rev-vdW-DF2 was 26% off, mostly too low, and misses). The 14 free-energy barriers to a layer's decomposition on metals were 51% off, mostly too high, which misses, and is no better than guessing one value for all (rev-vdW-DF2 was 50% off, and misses). The worst was four times too high, in a perfect layer that left its fragments no free site, and 3 more layers gave no value. The 10 chances that a precursor reacts at a collision were 4.2 decades off, too high in 8, which misses, and is no better than guessing one value for all (rev-vdW-DF2 was 4.0 decades off, too high in 8, and misses). About half of those references are our estimates from the dose that saturates a face, whereas the calculation is for its best site. The 12 chances that H₂ or CH₄ reacts at a collision with a metal were 1.6 decades off, too high in 12, which passes (rev-vdW-DF2 was 1.0 decades off, too high in 10, and passes). The 43 full layers' densities were 27% off, which misses. On metals the outcome was right for 42 of 43 molecules that react on heating, and 18 of 27 that leave whole, which misses. Another 5 of its slowest cases hadn't ended. No rate was checked for a precursor of Mo, Ru or Hf, on a native oxide, or for any precursor on a layer. The aminated cristobalite slab isn't in its lowest form. The values here count from the slab as it was prepared, unless they say otherwise. We didn't test whether a state has taken a lower form.", "definitions": "Energies are electronic ones, in eV, with no zero-point term. A binding energy, a top and a reaction energy count from the surface and the molecule apart, and are negative where they lie lower. A reaction's top is its highest saddle, or what stands in for one, and its products may lie higher still. Its barrier is that top above the whole molecule's bound state, as it's given. No barrier was searched between that state and the gas or a path's start, so the desorption barrier is taken as the binding's size. A reaction's values are those of the site where its path was followed, and its product may lie lower at another. A table of the fastest reaction's rates takes each method's own fastest at each temperature. But on a layer each reaction's way in from the gas was followed too, and gives the top where it's the harder step. A layer's loss counts from the intact layer, with any co-reactant apart. It's that of one of the better-held molecules, so a weaker one may go sooner, and the last ones later. A method that has no value for it is given r²SCAN+rVV10's in the fates. Those and the uptakes are a freshly dosed layer's, before any co-reactant. A star marks what is bound to the surface, and ·H a molecule or ligand that has taken up a hydrogen.", "rates": {"about": "Rates are by transition-state theory, from each named method's energies on r²SCAN+rVV10's structures, with a value for each temperature. The spread is the range of the methods' logarithms. rev-vdW-DF2 and optB88-vdW are close kin, so their agreement shows little. Gases are ideal, with their translation, rigid rotation, symmetry number and spin. Calculated vibrations are r²SCAN+rVV10's harmonic ones, of the whole molecule and of the surface's light atoms that it engages. A small imaginary one counts as real, and any under 50 cm⁻¹ is raised to that. Vibrations from the clean face are r²SCAN+rVV10's harmonic ones for the same sort of state without the inhibitor, so they leave out any entropy that crowding takes. Estimated vibrations come from a rule of ours, which turns a gas's rigid motions into soft vibrations and is fitted to calculated ones, so their prefactors are only typical ones. On 919 calculated states, most of them outside that fit, it misses the free energy's thermal part by 12% on average (about 13-fold in a rate at 280 °C), and by far more with bulky ligands, so it's shifted to match a like calculated state where there is one. Every site is taken to cover 0.2 nm², to match the calculated one, to ignore its neighbours and to trap each molecule that strikes it while it's empty. Desorption follows from that by detailed balance. “At once” marks a constant over kT/h, about 10¹³ s⁻¹, where this theory fails and no spread is given. A reaction's rate is how fast an unreacted site is converted for good, if that were its only reaction. A product can fall back until its by-product leaves, or until a further step uses it up, which is assumed to take a second. Only the time that a site spends unreacted is counted, so a rate can exceed that step's. A reaction with no barrier, whose product lies below the bound molecule, is taken straight from the gas, with no wait as that molecule, so its rate is an upper limit. A layer's group that leaves as a molecule counts as lost only once it's in the gas. An H atom that splits off an arriving molecule on a metal is assumed not to return. The rate includes the wait for a molecule, so it can't exceed the collisions, and methods that all reach that limit may still differ on the barrier. Tunnelling, other conformers and a weakly bound molecule's free gliding are left out, so the spread isn't the whole error. These are single steps on an ideal face, and not rates of growth.", "celsius": [250, 400, 550], "pressures_Pa": {"precursor": 10, "inhibitor": 100, "co-reactant": 100}}, "surfaces": {"Mo(110)": {"is": "bare Mo(110)", "work_function_eV": {"r²SCAN+rVV10": 4.74}}, "aminated cristobalite": {"is": "α-cristobalite SiO₂(101) with 4.9 NH₂ per nm²", "note": "Its top sheet keeps the crystal's tilts. In r²SCAN+rVV10 another pattern of tilts is lower, by 9 meV for each NH₂.", "slab's_band_edges_from_the_vacuum_eV": {"r²SCAN+rVV10": {"highest_filled": -5.94, "lowest_empty": -0.5}, "HSE06-D3(BJ)": {"highest_filled": -6.7, "lowest_empty": -0.61}}}}, "precursor_on_the_clean_surfaces": {"Mo(110)": {"cell": "1.12 nm², 64 atoms before the gas, 3×3 k-points and 510 eV", "doubts": ["Some of these results are doubtful; see the notes after them."], "whole_molecule": {"held_by": "4 bonds between its Mo and the face's Mo and 8 bonds between its Cl and the face's Mo", "shortest_distances_Å": {"its Mo to the face's Mo": 2.58, "its Cl to the face's Mo": 2.41}, "its_most_stretched_bond": "Mo–Cl, by 16%", "bader_charge_of_the_bound_molecule_e": -1.8, "binding_energy_eV": {"r²SCAN+rVV10": -6.78, "rev-vdW-DF2": -6.31, "optB88-vdW": -6.23, "spread": "0.55 eV (8%)"}, "vibrations": "calculated", "desorption": {"log10_prefactor_per_second_at_400_C": 17.4, "log10_rate_constant_per_second": {"r²SCAN+rVV10": [-46.6, -32.3, -23.3], "rev-vdW-DF2": [-42.0, -28.8, -20.4], "optB88-vdW": [-41.3, -28.2, -19.9], "spread": [5.3, 4.1, 3.4]}}}, "fastest_reaction_by_r²SCAN+rVV10_at_400_C": {"equation": "MoCl₅ → MoCl₄* + Cl*", "doubts": ["Some of these results are doubtful; see the notes after them."], "sort": "scission of its Mo–Cl bond", "bader_charge_of_the_gas's_atoms_at_its_end_e": -2.19, "reaction_energy_eV": {"r²SCAN+rVV10": -7.56, "rev-vdW-DF2": -6.98, "optB88-vdW": -6.85, "spread": "0.71 eV (9%)"}, "vibrations": "calculated", "notes_on_the_results": {"doubts": ["No barrier was found on the path to its product, so its rate is an upper limit."]}}, "notes_on_the_results": {"doubts": ["The search for poses also met a reacted state (MoCl₅ → MoCl₃* + Cl* + Cl*) at about -7.7 eV in r²SCAN+rVV10, below the bound molecule and every product on the surface that is given. No path to it is given, so the molecule may be held more firmly than these values and rates suggest."]}}, "aminated cristobalite": {"cell": "1.63 nm², 120 atoms before the gas, 1×1 k-points and 540 eV", "whole_molecule": {"held_by": "1 bond between its Mo and the face's N", "shortest_distances_Å": {"its Mo to the face's N": 2.26}, "its_most_stretched_bond": "Mo–Cl, by 4%", "bader_charge_of_the_bound_molecule_e": -0.22, "binding_energy_eV": {"r²SCAN+rVV10": -1.6, "rev-vdW-DF2": -1.42, "optB88-vdW": -1.64, "HSE06-D3(BJ)": -1.7, "spread": "0.28 eV (18%)"}, "vibrations": "calculated", "desorption": {"log10_prefactor_per_second_at_400_C": 17.9, "log10_rate_constant_per_second": {"r²SCAN+rVV10": [3.9, 7.0, 9.0], "rev-vdW-DF2": [5.6, 8.3, 10.1], "optB88-vdW": [3.5, 6.7, 8.8], "HSE06-D3(BJ)": [2.9, 6.3, 8.4], "spread": [2.7, 2.0, 1.7]}}}, "fastest_reaction_by_r²SCAN+rVV10_at_400_C": {"equation": "N–H* + MoCl₅ → N–MoCl₄* + HCl", "sort": "exchange of its Cl with the face's N–H", "lengths_at_its_top_Å": {"N–H, parting": 3.22, "Mo–Cl, parting": 3.37, "Mo–N, forming": 1.87}, "reaction_energy_with_the_by_product_in_the_gas_eV": {"r²SCAN+rVV10": -0.43, "rev-vdW-DF2": -0.35, "optB88-vdW": -0.48, "HSE06-D3(BJ)": -0.68, "spread": "0.33 eV (77%)"}, "the_same_with_the_product_settled_to_a_lower_form_which_the_rates_do_not_use_eV": {"r²SCAN+rVV10": -1.15, "rev-vdW-DF2": -0.97, "optB88-vdW": -1.09, "HSE06-D3(BJ)": -1.52, "spread": "0.55 eV (48%)"}, "desorption_barrier_of_the_by_product_eV": {"r²SCAN+rVV10": 0.89, "rev-vdW-DF2": 0.76, "optB88-vdW": 0.83, "HSE06-D3(BJ)": 0.87, "spread": "0.13 eV (15%)"}, "vibrations": "calculated", "log10_prefactor_per_second_at_400_C": 12.3, "notes_on_the_results": {"doubts": ["At its path's end the HCl has given its proton to another atom, so its desorption energy includes its forming again."]}}}}, "inhibitor_on_the_clean_surfaces": {"Mo(110)": {"cell": "1.12 nm², 64 atoms before the gas, 3×3 k-points and 510 eV", "whole_molecule": {"held_by": "1 bond between its N and the face's Mo", "shortest_distances_Å": {"its N to the face's Mo": 2.45}, "its_most_stretched_bond": "Si–N, by 5%", "bader_charge_of_the_bound_molecule_e": -0.12, "binding_energy_eV": {"r²SCAN+rVV10": -1.33, "rev-vdW-DF2": -1.1, "optB88-vdW": -1.15, "spread": "0.23 eV (17%)"}, "vibrations": "calculated", "desorption": {"log10_prefactor_per_second_at_400_C": 18.3, "log10_rate_constant_per_second": {"r²SCAN+rVV10": [6.1, 8.9, 10.6], "rev-vdW-DF2": [8.4, 10.6, 12.0], "optB88-vdW": [7.9, 10.3, 11.7], "spread": [2.3, 1.7, 1.4]}}}, "fastest_reaction_by_r²SCAN+rVV10_at_400_C": {"equation": "SiMe₃(NMe₂) → C₅H₁₄NSi* + H*, by C–H scission", "doubts": ["Some of these results are doubtful; see the notes after them."], "sort": "scission of one of its C–H bonds", "lengths_at_its_top_Å": {"C–H, parting": 1.43}, "bader_charge_of_the_gas's_atoms_at_its_end_e": -1.11, "reaction_energy_eV": {"r²SCAN+rVV10": -2.35, "rev-vdW-DF2": -2.03, "optB88-vdW": -1.97, "spread": "0.38 eV (16%)"}, "vibrations": "calculated", "log10_prefactor_per_second_at_400_C": 12.0, "notes_on_the_results": {"doubts": ["By r²SCAN+rVV10 at 400 °C its H could return within a second, so its rate holds only if that H is carried off.", "Its reaction energy is that of a lower form of the product, to which no way was calculated."]}}, "other_reactions": [{"equation": "SiMe₃(NMe₂) → SiC₄H₁₂N* + CH₃*", "doubts": ["Some of these results are doubtful; see the notes after them."], "r²SCAN+rVV10": {"reaction_energy_eV": -2.36}, "notes_on_the_results": {"doubts": ["At 400 °C its product mostly falls back.", "Its reaction energy is that of a lower form of the product, to which no way was calculated."]}}, {"equation": "SiMe₃(NMe₂) → SiMe₃* + NMe₂*", "doubts": ["Some of these results are doubtful; see the notes after them."], "r²SCAN+rVV10": {"reaction_energy_eV": -2.42}, "notes_on_the_results": {"doubts": ["No path was found.", "On its path the molecule comes near its periodic image, so the values include that contact."]}}]}, "aminated cristobalite": {"cell": "1.63 nm², 120 atoms before the gas, 1×1 k-points and 540 eV", "whole_molecule": {"held_by": "1 hydrogen bond between its N and the face's H", "shortest_distances_Å": {"its N to the face's H": 2.05}, "bader_charge_of_the_bound_molecule_e": 0.02, "binding_energy_eV": {"r²SCAN+rVV10": -0.66, "rev-vdW-DF2": -0.61, "optB88-vdW": -0.82, "HSE06-D3(BJ)": -0.72, "ωB97M-V": -0.68, "spread": "0.21 eV (32%)"}, "vibrations": "calculated", "desorption": {"log10_prefactor_per_second_at_400_C": 16.8, "log10_rate_constant_per_second": {"r²SCAN+rVV10": [11.8, 13.0, "at once"], "rev-vdW-DF2": [12.3, "at once", "at once"], "optB88-vdW": [10.3, 11.8, 12.7], "HSE06-D3(BJ)": [11.3, 12.5, "at once"], "ωB97M-V": [11.6, 12.8, "at once"], "spread": [2.0, null, null]}}}, "fastest_reaction_by_r²SCAN+rVV10_at_400_C": {"equation": "N–H* + SiMe₃(NMe₂) → N–SiMe₃* + HNMe₂", "sort": "exchange of its NMe₂ with the face's N–H", "lengths_at_its_top_Å": {"N–H, parting": 1.58, "H–N, forming": 1.1, "Si–N, forming": 2.43}, "reaction_energy_with_the_by_product_in_the_gas_eV": {"r²SCAN+rVV10": -0.42, "rev-vdW-DF2": -0.39, "optB88-vdW": -0.5, "HSE06-D3(BJ)": -0.53, "ωB97M-V": -0.45, "spread": "0.14 eV (33%)"}, "desorption_barrier_of_the_by_product_eV": {"r²SCAN+rVV10": 0.42, "rev-vdW-DF2": 0.34, "optB88-vdW": 0.5, "HSE06-D3(BJ)": 0.42, "ωB97M-V": 0.43, "spread": "0.16 eV (38%)"}, "vibrations": "calculated", "log10_prefactor_per_second_at_400_C": 10.4}}}, "inhibitor_layers": {"Mo(110)": {"form": "a layer of SiC₅H₁₄N from SiMe₃(NMe₂), held by C–Mo and N–Mo bonds (SiMe₃(NMe₂) → SiC₅H₁₄N* + ½ H₂)", "molecules_in_the_cell": 3, "molecules_per_nm2": 2.0, "height_Å": 5.5, "bonds_to_the_face": {"C–Mo": {"for_each_molecule": 2.3, "mean_Å": 2.36}, "N–Mo": {"for_each_molecule": 1.0, "mean_Å": 2.44}}, "share_of_the_face_hidden_from_above": 0.82, "widest_opening_from_above_Å": 1.9, "widest_opening_with_one_missing_Å": 7.2, "energy_of_adding_the_first_eV": {"r²SCAN+rVV10": -1.64, "rev-vdW-DF2": -1.46, "optB88-vdW": -1.42, "spread": "0.22 eV (13%)"}, "loss_by_heat": {"equation": "C₅H₁₄NSi* → CH₂* + C₄H₁₂NSi*", "doubts": ["Only the scission of one of each molecule's Si–C bonds was searched. Its other bonds may part far sooner.", "Some of these results are doubtful; see the notes after them."], "reaction_energy_eV": {"r²SCAN+rVV10": -0.34, "rev-vdW-DF2": -0.27, "optB88-vdW": -0.13, "spread": "0.21 eV (62%)"}, "vibrations": "calculated and estimated", "log10_rate_of_crossing_its_top_per_molecule_per_second": {"r²SCAN+rVV10": [10.1, 10.6, 11.0], "rev-vdW-DF2": [10.3, 10.8, 11.1], "optB88-vdW": [9.4, 10.1, 10.5], "spread": [0.9, 0.7, 0.6]}, "notes_on_the_results": {"doubts": ["By r²SCAN+rVV10 at 400 °C its product mostly falls back, so its rate of crossing is an upper limit on its decomposing by this path.", "In C₅H₁₄NSi* → CH₂* + C₄H₁₂NSi* nothing was followed to the gas. Its products lie where the path ended, which may be far above their lowest places. So the molecule may decompose nearly as fast as it crosses that top."]}}, "loss_by_H₂": {"equation": "C₅H₁₄NSi* + H₂ → SiMe₃(NMe₂) + H*", "doubts": ["Some of these results are doubtful; see the notes after them."], "reaction_energy_with_the_by_product_in_the_gas_eV": {"r²SCAN+rVV10": 0.46, "rev-vdW-DF2": 0.46, "optB88-vdW": 0.58, "spread": "0.12 eV (26%)"}, "vibrations": "calculated", "notes_on_the_results": {"doubts": ["Its path passes through a minimum at -1.47 eV in r²SCAN+rVV10, and its rate includes the wait there, with another state's vibrations standing in for that minimum's.", "This is of H₂'s binding. The bound molecule has a bond far longer than in the gas (H–H, by 25%), so it's only loosely called whole.", "The layer is crowded, in that its weakest molecule gains 0.4 eV less than a lone one in r²SCAN+rVV10. Any one molecule's loss can relieve that, so a fast loss may only thin the layer."]}}}, "aminated cristobalite": {"no_layer": "No layer was built, since by r²SCAN+rVV10 the whole molecule leaves within a second even at 100 °C, and no reaction that was found would leave a lasting product within an hour at 1 kPa and up to 400 °C."}}, "precursor_on_a_layer_with_one_molecule_missing": {"Mo(110)": {"note": "These take the layer as given, though r²SCAN+rVV10 doesn't show it to stay at 250 or 400 or 550 °C.", "cell": "1.54 nm², with 130 atoms in the slab and its layer, 2×2 k-points and a cutoff of 510 eV", "not_searched": ["No further reaction was searched, since in the learned potential the precursor reacts freely with the face itself."], "whole_molecule": {"held_by": "bonding of its Mo to the face's Mo and bonding of its Cl to the face's Mo", "shortest_distances_Å": {"its Cl to the face's Mo": 2.45, "its Mo to the face's Mo": 2.63}, "height_of_its_Mo_above_the_undisturbed_layer's_highest_heavy_atom_Å": -2.5, "bader_charge_of_the_bound_molecule_e": -1.97, "binding_energy_eV": {"r²SCAN+rVV10": -7.35, "rev-vdW-DF2": -6.75, "optB88-vdW": -6.74, "spread": "0.61 eV (8%)"}, "vibrations": "estimated", "desorption": {"log10_prefactor_per_second_at_400_C": 18.1, "log10_rate_constant_per_second": {"r²SCAN+rVV10": [-51.4, -35.9, -26.1], "rev-vdW-DF2": [-45.7, -31.4, -22.4], "optB88-vdW": [-45.6, -31.4, -22.4], "spread": [5.8, 4.5, 3.7]}}}, "fastest_reaction_by_r²SCAN+rVV10_at_400_C": {"equation": "MoCl₅ → MoCl₄* + Cl*", "doubts": ["Some of these results are doubtful; see the notes after them."], "sort": "scission of its Mo–Cl bond", "reaction_energy_eV": {"r²SCAN+rVV10": -7.4, "rev-vdW-DF2": -6.86, "optB88-vdW": -6.82, "spread": "0.58 eV (8%)"}, "vibrations": "from the clean face and estimated", "notes_on_the_results": {"doubts": ["No barrier was found on the path to its product, so its rate is an upper limit.", "That nothing hinders its way from the gas is the learned potential's finding alone."]}}, "other_reactions": [{"equation": "MoCl₅ → its products* (Mo–Cl parted)", "doubts": ["Some of these results are doubtful; see the notes after them."], "r²SCAN+rVV10": {"reaction_energy_eV": -7.59}, "notes_on_the_results": {"doubts": ["No barrier was found.", "That nothing hinders its way from the gas is the learned potential's finding alone."]}}]}}, "comparison": {"about": "These are calculated steps on ideal slabs, and no forecast of whether or where a film grows, even where the methods agree. A rule that we built on such steps called 22 of 50 published cases of selective deposition rightly (44%), where always saying “no selectivity” gets 25. What follows comes from the same states as the rates above. The precursor's uptake is how often an empty site gains it for at least a second. Where the bound molecule stays that long, every collision is assumed to count, less any that a calculated saddle before that state turns back. Otherwise it's the collisions times the chance of its likeliest reaction that leaves its central atom there. It has a range where a product can fall back or carry that atom off, or where the whole molecule, if it ignored its neighbours, would fill most sites but leaves within a second, as the further step that uses that state up takes a second or no time. Where r²SCAN+rVV10 has a by-product leave within that second, its calculated exit is the further step, and gives no range. By our own criterion the inhibitor stays where a lone molecule takes the layer's form within 100 s at 100 Pa, and then can't return to the gas within a second. A form that loses an H to a metal, or an acidic one to a bare metallic nitride's N or a metal's adsorbed O (whose hop to the metal is assumed), stays instead unless it's over 0.2 eV uphill in free energy, with that H adsorbed or gone as H₂ at 0.1 Pa, and always where we lack the H's energy. The layer is then taken to be complete, unless heat removes one of its molecules, or takes one over the top of a scission on a metal (other than a β hydrogen's), within a second, which may only thin it, and the precursor then has no rate. Nor has it where a form that wouldn't last crosses such a top, or loses one of two fragments other than H, sooner than it returns to the gas. Otherwise, where no form stays the surface is taken to be clean, though a few molecules may still break there, and where only another form does, whose layer wasn't calculated, the precursor has no rate. A layer is full by our own cut-off on what a further molecule gains, and a missing molecule's site is as it was before the inhibitor came. Further bonds, cross-links and reactions of a molecule's leftover ligands are left out, and only a few sorts of loss were searched. A form that has given off a by-product is assumed not to return, though on a hydroxylated oxide it might, by taking a neighbouring OH's proton.", "the_inhibitor's_fate": {"Mo(110)": {"note": "These leave out a possible way of decomposing, which wasn't searched.", "r²SCAN+rVV10": ["thins or decomposes", "thins or decomposes", "thins or decomposes"], "rev-vdW-DF2": ["thins or decomposes", "thins or decomposes", "thins or decomposes"], "optB88-vdW": ["thins or decomposes", "thins or decomposes", "thins or decomposes"]}, "aminated cristobalite": {"r²SCAN+rVV10": ["reacts too slowly to stay", "reacts too slowly to stay", "reacts too slowly to stay"], "rev-vdW-DF2": ["reacts too slowly to stay", "reacts too slowly to stay", "reacts too slowly to stay"], "optB88-vdW": ["reacts too slowly to stay", "reacts too slowly to stay", "reacts too slowly to stay"], "HSE06-D3(BJ)": ["reacts too slowly to stay", "reacts too slowly to stay", "reacts too slowly to stay"], "ωB97M-V": ["reacts too slowly to stay", "reacts too slowly to stay", "reacts too slowly to stay"]}}, "log10_of_the_precursor's_uptake_on_Mo(110)_over_that_on_aminated cristobalite": {"without the inhibitor": {"r²SCAN+rVV10": [0.0, 0.0, 0.1], "rev-vdW-DF2": [0.0, 0.1, 0.7], "optB88-vdW": [0.0, 0.0, 0.1], "spread": [0.0, 0.1, 0.6]}}, "at_400_C": {"without the inhibitor": "By r²SCAN+rVV10, on Mo(110) the precursor binds by 6.8 eV and stays, and is assumed to be taken up at every collision, which is an upper limit, as any barrier on its way in is left out. On aminated cristobalite the precursor is taken up by reacting (N–H* + MoCl₅ → N–MoCl₄* + HCl), at about 10^4 s⁻¹. Its calculated uptake is within tenfold on the two by all 3 methods. It's over 1 s⁻¹ on both by all 3 methods."}}, "run_times": {"about": "Measured hours of all the calculations that this pair draws on, most of which other records share. A card is a GPU.", "programs": ["dft", "dft", "PET-MAD-S 1.6.0", "simple-dftd3 1.7"], "r²SCAN+rVV10": {"core_hours": 1540.36}, "rev-vdW-DF2": {"core_hours": 119.73}, "optB88-vdW": {"core_hours": 111.87}, "HSE06-D3(BJ)": {"core_hours": 26.6, "card_hours": 0.01}, "ωB97M-V": {"core_hours": 34.3, "card_hours": 0.01}, "searches, and other runs": {"core_hours": 352.31, "card_hours": 0.15}}}